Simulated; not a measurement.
{"film": "amorphous In–Mg oxide (In:Mg = 5:1)", "defect": "one added H", "series": "Added H atoms in amorphous In–Mg oxide (In:Mg = 5:1), from site to site", "method": "Plane-wave PAW DFT in our DFT code, at the one k-point (¼, ¼, ¼) and at the film's own fixed lattice. r²SCAN found the structures, with the middle of a smooth cutoff at 330 eV in the searches and then at 540 eV. HSE06, DD-PBE0 and HISS are single points at those structures, at 510 eV. DD-PBE0 has 1/ε∞ = 0.254 of exact exchange, by the film's calculated ε∞, and HISS is a double range-separated hybrid. An even number of electrons was relaxed without spin, and then tested for a lower magnetic state in r²SCAN, but in the hybrids only at saddles with a narrow gap. \"HSE06, relaxed\" is no single point, but has each structure converged again in HSE06. At each charge DFT relaxed starting structures about the site, and for a full shell that stayed there a learned potential proposed more. The lowest form at the site was taken, which needn't be the lowest in the cell. Where hops were searched, it then settled, step by step, into any lower minimum that it reaches with its electrons kept, either over less than 0.2 eV or, if that minimum is no hop away, by a way no higher than its lowest hop. Values are for the settled form unless they say otherwise. H was searched throughout one sphere, of radius 3.5 Å about an O, so its forms lie at different places. At +1 it's a hydroxyl. At −1 it was searched as H⁻ on metal, and separately as a hydroxyl beside two electrons that metals trap within 4.2 Å of the H, and a level takes the lower of those in each method unless it says otherwise. That second search mostly began by drawing two metals together as the O between them made way, or by making room for a lone pair on any Sn, Sb or Ge. It had no learned potential, hops or settling, so how fast its form arises is unknown, and charge 0 wasn't started from it. A hop moves an O or H by over 1.5 Å to another site, or changes what an H is bonded to. It keeps any trapped electrons at every minimum and saddle on its way, and in r²SCAN has a barrier back of at least 0.15 eV. Its barrier is r²SCAN's highest saddle over the start, with no zero-point energy or correction for images. Where it has several, those within 0.1 eV of that one were tested too, and some lower ones, as where its prefactor is large. Its rate adds the waiting time over any of them that lengthens the wait by a quarter or more in some method. An untested one may still be the slowest. A rate is along that one way, and counts no time in any minimum but the start. A hop's end may fall further. A single hop may be undone, so these aren't the activation energies of diffusion. Climbing-image nudged elastic bands (NEBs) ran towards the likeliest neighbouring minima. A saddle was sought at each hump, and any that converged was relaxed down both sides, until saddles, or NEBs with no hump, joined the two ends, or a few rounds had run. The lowest hops found are given, with each sort of end in turn. Rates are from harmonic transition-state theory with quantum modes and no thermal expansion, times Skodje and Truhlar's tunnelling factor for a parabolic barrier. A prefactor is one saddle's rate divided by exp(−barrier/kT), so it includes the zero-point energy, which the barrier leaves out. Every method's rate has r²SCAN's prefactor, in which any other mode within 15 cm⁻¹ of zero counts as 15. The modes are the whole cell's, at the lower cutoff. Structures and charges are r²SCAN's. A metal counts as bonded to O and to H within 2.65 and 2.45 Å for In and 2.65 and 2.45 Å for Mg. A bond to O is broken or made if it passes that by 0.15 Å on both sides. Coordinates are in Å from the O, the vacant site, the H or the middle of two H.", "film's_making": "The film is modelled by 6 cubic and periodic cells of 145 atoms, with no surface and no hydrogen of their own. They're fully oxidised (In at +3, Mg at +2), so no cation dopes them, and they have no carriers. A learned potential cooled each from a melt, at 30 K/ps from 1,900 to 700 K, at no pressure. Its cations began mixed at random, and cells so small can't show whether they would separate. 2 more of this film's cells were dropped for beginning to crystallise. r²SCAN relaxed the cells to zero pressure, though a cube keeps a shear stress, mostly of 1 to 2 GPa, and aged them: it put a vacancy (neutral, and +2) or a proton at each O, or a hydride beside each metal atom, relaxed, undid that and relaxed again, and kept forms that were over 0.04 eV lower with no O–O or metal–metal bond. A wider search can still find lower ones. A sputtered or ALD film isn't made so, and its structure may differ.", "known_errors": "A random sample of defects was repeated, across some tens of amorphous oxides of In or Sn with various other cations. At the same structures, 55 r²SCAN barriers differed in VASP by 0.04 eV (root mean square; 5% of their mean). Against the RPA at the same structures, 227 barriers differed by 14% of their mean in r²SCAN, 8% in HSE06, 7% in DD-PBE0 and 18% in HISS (root mean squares). On average r²SCAN's were 7% lower, and HISS's 7% higher. The following tests are of the same methods in amorphous In–Ga–Zn oxides, and not in this film. At 34 sites r²SCAN's search was repeated with twice the effort and another seed. Of their 50 lowest barriers, 37 stayed within 0.05 eV. The rest moved by a median of 24%, and three several-fold, mostly as the defect began in another form. At the full cutoff and with opposite finite differences, 12 hops' r²SCAN prefactors moved by 0.08 of a decade (root mean square; 20%), but the harmonic approximation itself wasn't tested. Converged again in cells eight times as large, in r²SCAN at the lower cutoff, 61 barriers moved by 0.10 eV (root mean square; 12% of their mean), and most where the defect rearranges the film widely. Nine more had saddles whose filled level lay over r²SCAN's conduction edge or within 0.3 eV of it, and at least four of those ionised. Even with their electrons kept at the defect, the nine fell by 25% on average (17% in HSE06 at those structures), and two by over 75%. ", "lab_check": "Nothing that this method gives for defects in this film has been checked against measurements. Against six measured amorphous oxides with Sn or Mg, HSE06's gaps were on average 31% too narrow, and HISS's and DD-PBE0's 12 and 15% off (root mean squares). What follows is of the same method in oxides of In, Ga and Zn alone. We found no measurement of single hops in a film, or of H⁻'s, so only H⁺'s long-range diffusion was tested. For H⁺ in crystalline In₂O₃, HSE06's diffusivity at 450 °C was 6 times the measured one, within our bar of 30 times, but its activation energy was 44% (0.21 eV) too high, which misses our bar of 25%. In amorphous InGaZnO₄, HSE06's diffusivity (a geometric mean of eight cells) was off from four measured ones by a factor of 12 (from the logarithms' root mean square), within the bar of 30, being about 12 times too low at 100 °C and 19 times too high at 400. Its activation energy was 54% (0.44 eV) over the slope through those four, which misses the bar of 25%, and the other methods' were 46 to 68% over. The search was widened after the first comparison, in which HSE06 had a factor of 14 and 61%. The four are from one study, by way of a later paper's figure, of films rich in H whose ratio we took to be 1:1:1, and don't lie on one line: deuterium's slope up to 200 °C is 0.89 eV, and H's from 300 °C is 1.29. In crystalline ZnO, where we set no bar as measured slopes disagree, HSE06's diffusivity at 300 °C was about 85 times two measured ones, which traps may lower. Models of films' anneals and transistors' drift that were built on like calculations have missed their tests against measurements.", "cell": {"atoms": "In50 Mg10 O85", "side_Å": 12.32, "film's_density_g/cm³": 6.47}, "site": "cell 3, site 134, an O that was chosen at random, apart from its cell's others", "charges": [{"charge": "+1", "start": {"hydrogen_is": "a hydroxyl", "hydrogen": [{"nearest_O_Å": 0.975, "next_O_Å": 2.21, "between_those_O_Å": 3.0, "nearest_O's_metals": "In at 2.23 Å (6 O), Mg at 2.35 Å (6 O), In at 2.36 Å (6 O)", "Bader_charge_e": 0.57}]}, "search": "19 relaxations at neighbouring places, 29 NEBs and 34 saddles, after pooling with another search in this cell", "hops": [{"hop": "the proton moves to another O", "saddles_on_the_way": 3, "at_the_highest": "a rearrangement on the way", "H_moves_Å": [1.08], "film's_change": {"furthest_move": "O by 0.94 Å", "move_over_0.5_Å": "3 O and 1 In", "bonds_broken": "3 In–O", "bonds_made": "2 In–O and 1 Mg–O"}, "saddle": {"its_unstable_mode_moves_most": "In", "hydrogen": [{"nearest_O_Å": 0.988, "next_O_Å": 1.94, "between_those_O_Å": 2.77, "nearest_O's_metals": "In at 2.10 Å (4 O), Mg at 2.14 Å (6 O), In at 2.26 Å (5 O)", "Bader_charge_e": 0.61}], "atoms_within_3.5_Å_of_the_moving_H_xyz": "H 0.00 0.00 0.00; O 0.85 0.00 -0.51; O -1.72 -0.90 -0.03; Mg -0.43 -1.00 -1.90; O -1.06 2.01 0.34; In 1.71 1.85 0.00; In 1.83 -1.90 0.21; O 0.56 -2.02 1.92; In -2.54 0.63 1.23; O 0.36 -2.70 -1.06; O -0.93 0.90 -2.75; O 2.14 1.07 1.93; O -1.22 -0.12 2.83; In -1.58 -2.05 1.96; In -2.09 2.09 -1.54; In 0.94 -0.36 3.24", "imaginary_wavenumber_cm⁻¹": 79}, "end": {"hydrogen_is": "a hydroxyl", "hydrogen": [{"nearest_O_Å": 0.985, "next_O_Å": 2.01, "between_those_O_Å": 2.88, "nearest_O's_metals": "In at 2.11 Å (5 O), Mg at 2.16 Å (6 O), In at 2.31 Å (5 O)", "Bader_charge_e": 0.61}]}, "end_over_the_start_eV": {"r²SCAN": 0.34, "HSE06": 0.43, "DD-PBE0": 0.44, "HISS": 0.58, "HSE06, relaxed": 0.43}, "barrier_eV": {"r²SCAN": 0.51, "HSE06": 0.69, "DD-PBE0": 0.69, "HISS": 0.92, "HSE06, relaxed": 0.68}, "barrier's_range_across_methods": {"eV": 0.41, "percent_of_their_mean": 59}, "zero-point_change_eV": -0.08, "rates": {"100 °C": {"prefactor_THz": 160.0, "log10_of_the_rate_per_second": {"r²SCAN": 7.3, "HSE06": 4.9, "DD-PBE0": 4.8, "HISS": 1.7, "HSE06, relaxed": 5.1}, "range_in_decades": 5.6, "H's_rate_over_D's": 1.1}, "250 °C": {"prefactor_THz": 110.0, "log10_of_the_rate_per_second": {"r²SCAN": 9.2, "HSE06": 7.4, "DD-PBE0": 7.4, "HISS": 5.2, "HSE06, relaxed": 7.5}, "range_in_decades": 4.0, "H's_rate_over_D's": 1.1}, "400 °C": {"prefactor_THz": 96.0, "log10_of_the_rate_per_second": {"r²SCAN": 10.2, "HSE06": 8.8, "DD-PBE0": 8.8, "HISS": 7.1, "HSE06, relaxed": 8.9}, "range_in_decades": 3.1, "H's_rate_over_D's": 1.0}}}, {"hop": "the proton moves to another O", "saddles_on_the_way": 2, "H_moves_Å": [2.53], "film's_change": {"furthest_move": "In by 1.02 Å", "move_over_0.5_Å": "2 In and 2 O", "bonds_broken": "3 In–O", "bonds_made": "3 In–O and 1 Mg–O"}, "saddle": {"its_unstable_mode_moves_most": "H", "hydrogen": [{"nearest_O_Å": 1.185, "next_O_Å": 1.28, "between_those_O_Å": 2.44, "nearest_O's_metals": "Mg at 2.09 Å (5 O), Mg at 2.11 Å (6 O), In at 2.21 Å (5 O), In at 2.30 Å (6 O)", "Bader_charge_e": 0.58}], "atoms_within_3.5_Å_of_the_moving_H_xyz": "H 0.00 0.00 0.00; O 0.76 -0.70 -0.59; O -1.00 0.76 0.26; Mg 0.18 0.98 -1.73; In -1.24 -1.81 -0.84; O 1.21 -0.11 2.14; In 2.49 0.27 0.40; In -0.94 -0.27 2.34; O 1.72 1.91 -0.73; O -1.46 -0.13 -2.26; O -1.30 -2.03 1.31; Mg 1.88 -2.35 -1.20; In -1.84 2.40 1.47; In -3.11 0.75 -1.13", "imaginary_wavenumber_cm⁻¹": 971}, "end": {"hydrogen_is": "a hydroxyl", "hydrogen": [{"nearest_O_Å": 0.981, "next_O_Å": 1.79, "between_those_O_Å": 2.68, "nearest_O's_metals": "Mg at 2.02 Å (5 O), Mg at 2.15 Å (6 O), In at 2.34 Å (5 O), In at 2.36 Å (6 O)", "Bader_charge_e": 0.6}]}, "end_over_the_start_eV": {"r²SCAN": 0.22, "HSE06": 0.41, "DD-PBE0": 0.41, "HISS": 0.62, "HSE06, relaxed": 0.39}, "barrier_eV": {"r²SCAN": 0.62, "HSE06": 0.76, "DD-PBE0": 0.77, "HISS": 0.94, "HSE06, relaxed": 0.74}, "barrier's_range_across_methods": {"eV": 0.32, "percent_of_their_mean": 41}, "zero-point_change_eV": -0.18, "rates": {"100 °C": {"prefactor_THz": 6300.0, "log10_of_the_rate_per_second": {"r²SCAN": 7.4, "HSE06": 5.5, "DD-PBE0": 5.4, "HISS": 3.1, "HSE06, relaxed": 5.7}, "range_in_decades": 4.3, "H's_rate_over_D's": 4.8}, "250 °C": {"prefactor_THz": 1400.0, "log10_of_the_rate_per_second": {"r²SCAN": 9.1, "HSE06": 7.8, "DD-PBE0": 7.7, "HISS": 6.1, "HSE06, relaxed": 8.0}, "range_in_decades": 3.0, "H's_rate_over_D's": 3.0}, "400 °C": {"prefactor_THz": 660.0, "log10_of_the_rate_per_second": {"r²SCAN": 10.2, "HSE06": 9.1, "DD-PBE0": 9.0, "HISS": 7.8, "HSE06, relaxed": 9.2}, "range_in_decades": 2.4, "H's_rate_over_D's": 2.4}}}, {"hop": "the proton moves to another O", "saddles_on_the_way": 3, "H_moves_Å": [3.16], "film's_change": {"furthest_move": "In by 0.99 Å", "move_over_0.5_Å": "2 In and 3 O", "bonds_broken": "4 In–O", "bonds_made": "2 In–O and 1 Mg–O"}, "saddle": {"its_unstable_mode_moves_most": "H", "hydrogen": [{"nearest_O_Å": 1.158, "next_O_Å": 1.25, "between_those_O_Å": 2.38, "nearest_O's_metals": "In at 2.11 Å (5 O), In at 2.32 Å (6 O), In at 2.32 Å (6 O)", "Bader_charge_e": 0.59}], "atoms_within_3.5_Å_of_the_moving_H_xyz": "H 0.00 0.00 0.00; O 0.93 0.30 -0.62; O -0.72 -0.30 0.98; In 1.62 -0.78 1.31; In 0.72 2.14 0.40; In -0.68 0.32 -2.29; O -0.84 -1.68 -1.66; In -1.22 -2.27 0.33; O 1.22 -2.47 0.21; O -0.54 2.36 -1.53; O 1.92 1.25 1.94; In -2.17 0.84 2.03; In 1.36 -2.19 -1.92; O -2.80 0.49 -1.84", "imaginary_wavenumber_cm⁻¹": 540}, "end": {"hydrogen_is": "a hydroxyl", "hydrogen": [{"nearest_O_Å": 0.987, "next_O_Å": 1.68, "between_those_O_Å": 2.57, "nearest_O's_metals": "In at 2.15 Å (5 O), In at 2.17 Å (6 O), In at 2.51 Å (6 O)", "Bader_charge_e": 0.58}]}, "end_over_the_start_eV": {"r²SCAN": 0.55, "HSE06": 0.58, "DD-PBE0": 0.58, "HISS": 0.65, "HSE06, relaxed": 0.56}, "barrier_eV": {"r²SCAN": 0.72, "HSE06": 0.77, "DD-PBE0": 0.78, "HISS": 0.88, "HSE06, relaxed": 0.75}, "barrier's_range_across_methods": {"eV": 0.16, "percent_of_their_mean": 21}, "zero-point_change_eV": -0.13, "other_saddles_that_slow_it": [{"over_r²SCAN's_highest_eV": {"r²SCAN": -0.12, "HSE06": -0.03, "DD-PBE0": -0.03, "HISS": 0.03}, "imaginary_wavenumber_cm⁻¹": 121, "zero-point_change_eV": -0.07, "prefactor_THz": {"100 °C": 100.0, "250 °C": 80.0, "400 °C": 73.0}}], "rates": {"100 °C": {"prefactor_THz": 430.0, "log10_of_the_rate_per_second": {"r²SCAN": 4.9, "HSE06": 3.8, "DD-PBE0": 3.7, "HISS": 1.6, "HSE06, relaxed": 4.0}, "range_in_decades": 3.3, "H's_rate_over_D's": 2.7}, "250 °C": {"prefactor_THz": 160.0, "log10_of_the_rate_per_second": {"r²SCAN": 7.2, "HSE06": 6.5, "DD-PBE0": 6.4, "HISS": 5.0, "HSE06, relaxed": 6.6}, "range_in_decades": 2.2, "H's_rate_over_D's": 2.1}, "400 °C": {"prefactor_THz": 98.0, "log10_of_the_rate_per_second": {"r²SCAN": 8.5, "HSE06": 8.0, "DD-PBE0": 7.9, "HISS": 6.9, "HSE06, relaxed": 8.1}, "range_in_decades": 1.7, "H's_rate_over_D's": 1.8}}, "notes": ["Its rates, and H's over D's (in r²SCAN), count the other saddle given too, while the barrier and the prefactor beside them are those of r²SCAN's highest alone. A height over it is from single points at both saddles, as the search left them, with spin tested only at a narrow gap. Relaxed HSE06 takes HSE06's."]}, {"hop": "the proton moves to another O", "saddles_on_the_way": 2, "H_moves_Å": [2.38], "film's_change": {"furthest_move": "In by 1.03 Å", "move_over_0.5_Å": "3 In and 2 O", "bonds_broken": "4 In–O", "bonds_made": "4 In–O and 1 Mg–O"}, "saddle": {"its_unstable_mode_moves_most": "H", "hydrogen": [{"nearest_O_Å": 1.193, "next_O_Å": 1.32, "between_those_O_Å": 2.48, "nearest_O's_metals": "Mg at 2.04 Å (4 O), In at 2.21 Å (6 O), In at 2.22 Å (6 O)", "Bader_charge_e": 0.6}], "atoms_within_3.5_Å_of_the_moving_H_xyz": "H 0.00 0.00 0.00; O 0.70 -0.47 0.85; O -1.08 0.39 -0.65; In -1.43 -0.73 1.46; O 0.73 -1.19 -1.98; O -0.95 1.28 2.08; Mg -0.16 0.53 -2.64; In 1.27 1.08 2.32; In 2.48 -0.17 -1.40; O 1.45 1.61 -1.94; In -2.13 1.95 0.40; O -1.60 -2.43 0.29; In -1.37 -2.09 -1.82; Mg 1.58 -2.09 1.71; O 2.33 2.43 0.92", "imaginary_wavenumber_cm⁻¹": 1165}, "end": {"hydrogen_is": "a hydroxyl", "hydrogen": [{"nearest_O_Å": 1.013, "next_O_Å": 1.66, "between_those_O_Å": 2.67, "nearest_O's_metals": "Mg at 1.98 Å (4 O), In at 2.15 Å (6 O), In at 2.33 Å (6 O)", "Bader_charge_e": 0.62}]}, "end_over_the_start_eV": {"r²SCAN": 0.11, "HSE06": 0.26, "DD-PBE0": 0.27, "HISS": 0.46, "HSE06, relaxed": 0.26}, "barrier_eV": {"r²SCAN": 0.8, "HSE06": 1.0, "DD-PBE0": 1.01, "HISS": 1.27, "HSE06, relaxed": 0.98}, "barrier's_range_across_methods": {"eV": 0.47, "percent_of_their_mean": 46}, "zero-point_change_eV": -0.21, "rates": {"100 °C": {"prefactor_THz": 99000.0, "log10_of_the_rate_per_second": {"r²SCAN": 6.2, "HSE06": 3.5, "DD-PBE0": 3.3, "HISS": -0.2, "HSE06, relaxed": 3.8}, "range_in_decades": 6.4, "H's_rate_over_D's": 6.2}, "250 °C": {"prefactor_THz": 15000.0, "log10_of_the_rate_per_second": {"r²SCAN": 8.5, "HSE06": 6.5, "DD-PBE0": 6.5, "HISS": 3.9, "HSE06, relaxed": 6.7}, "range_in_decades": 4.5, "H's_rate_over_D's": 3.3}, "400 °C": {"prefactor_THz": 6500.0, "log10_of_the_rate_per_second": {"r²SCAN": 9.8, "HSE06": 8.3, "DD-PBE0": 8.2, "HISS": 6.3, "HSE06, relaxed": 8.5}, "range_in_decades": 3.5, "H's_rate_over_D's": 2.5}}, "notes": ["Its prefactor is unusually large, as the modes are much softer at the saddle. The harmonic rate may be too high, or another of its saddles may limit it."]}]}, {"charge": "−1", "start": {"hydrogen_is": "H on metal", "hydrogen": [{"nearest_O_Å": 2.283, "its_metals": "In at 1.78 Å (5 O), In at 1.88 Å (5 O)", "Bader_charge_e": -0.41}]}, "search": "22 relaxations at neighbouring places, 10 NEBs and 20 saddles", "ionising": "It can give electrons to the conduction band, as it becomes a hydroxyl. In r²SCAN the lowest such way found has its top 0.57 eV over the start. That is only an upper bound, and has no rate, since the band lies well over its true edge at this k-point. That way is lower than any hop that was found at this charge, so in r²SCAN it would probably ionise first.", "hops": [{"hop": "H moves among the metals", "saddles_on_the_way": 1, "H_moves_Å": [3.09], "film's_change": {"furthest_move": "O by 0.90 Å", "move_over_0.5_Å": "1 O", "bonds_broken": "1 In–O", "bonds_made": "2 In–O"}, "saddle": {"its_unstable_mode_moves_most": "H", "hydrogen": [{"nearest_O_Å": 2.206, "its_metals": "In at 1.75 Å (5 O)", "Bader_charge_e": -0.34}], "atoms_within_3.5_Å_of_the_moving_H_xyz": "H 0.00 0.00 0.00; In -0.07 0.38 1.71; O -0.78 0.16 -2.06; O -0.86 2.18 0.41; O 1.55 -1.15 1.42; In 1.39 -0.04 -2.32; O -1.44 -2.31 0.36; In 0.92 -2.69 0.19; O 1.19 -2.04 -1.79; In -2.27 -1.31 -1.38; In -0.67 2.38 -1.70; O 1.46 2.05 -1.69; In 2.72 1.73 0.20; O 3.12 0.03 -0.89; O -0.63 -1.26 2.99; O -2.23 0.88 2.37; O -3.47 0.02 -0.33", "imaginary_wavenumber_cm⁻¹": 255}, "end": {"hydrogen_is": "H on metal", "hydrogen": [{"nearest_O_Å": 2.254, "its_metals": "In at 1.88 Å (5 O), In at 2.08 Å (5 O), In at 2.43 Å (5 O)", "Bader_charge_e": -0.46}]}, "end_over_the_start_eV": {"r²SCAN": 0.07, "HSE06": -0.02, "DD-PBE0": -0.02, "HISS": -0.04, "HSE06, relaxed": 0.01}, "barrier_eV": {"r²SCAN": 0.62, "HSE06": 0.6, "DD-PBE0": 0.6, "HISS": 0.62, "HSE06, relaxed": 0.59}, "barrier's_range_across_methods": {"eV": 0.04, "percent_of_their_mean": 6}, "zero-point_change_eV": -0.03, "rates": {"100 °C": {"prefactor_THz": 29.0, "log10_of_the_rate_per_second": {"HSE06": 5.4, "DD-PBE0": 5.4, "HISS": 5.1, "HSE06, relaxed": 5.5}, "range_in_decades": 0.4, "H's_rate_over_D's": 1.6}, "250 °C": {"prefactor_THz": 25.0, "log10_of_the_rate_per_second": {"HSE06": 7.7, "DD-PBE0": 7.7, "HISS": 7.5, "HSE06, relaxed": 7.8}, "range_in_decades": 0.3, "H's_rate_over_D's": 1.5}, "400 °C": {"prefactor_THz": 23.0, "log10_of_the_rate_per_second": {"HSE06": 8.9, "DD-PBE0": 8.9, "HISS": 8.8, "HSE06, relaxed": 9.0}, "range_in_decades": 0.2, "H's_rate_over_D's": 1.4}}, "notes": ["At the saddle, in r²SCAN, the highest filled level lies over the conduction edge or within 0.3 eV of it, so in a larger cell the band may take its electrons."]}]}], "note_on_the_runs": "A run of rough relaxations has up to four, with the time of all and the steps of the longest.", "run_times": ["rough r²SCAN relaxations of a search, in our DFT code, 11 runs (146 atoms): 170 to 1,523 s each on 4 vCPUs (AMD EPYC, Intel Xeon).", "rough r²SCAN bands, with their saddles and descents, in our DFT code, 39 runs (146 atoms): 148 to 5,333 s each on 4 vCPUs (AMD EPYC, Intel Xeon).", "r²SCAN saddle search and single point, in our DFT code, 7 runs (146 atoms): 176 to 532 s each on 8 vCPUs (AMD EPYC, AMD EPYC 9755, Intel Xeon).", "a rough r²SCAN saddle and its descents, in our DFT code (146 atoms): 765 s on 4 vCPUs (Intel Xeon).", "single points in HSE06, DD-PBE0, HISS, with the search for lower states, in our DFT code, 10 runs (146 atoms): 34 to 52 s each on one H100.", "HSE06 saddle search and single point, in our DFT code, 5 runs (146 atoms): 26 to 35 s each on one H100.", "r²SCAN relaxation and single point, in our DFT code, 5 runs (146 atoms): 127 to 267 s each on 8 vCPUs (AMD EPYC, AMD EPYC 9755).", "HSE06 relaxation and single point, in our DFT code, 5 runs (146 atoms): 19 to 44 s each on one H100.", "the whole cell's rough r²SCAN force constants, by finite differences, in our DFT code, 9 runs (146 atoms): 137 to 169 s each on one H100.", "single points in r²SCAN, HSE06, DD-PBE0, HISS, with the search for lower states, in our DFT code, 4 runs (146 atoms): 36 to 69 s each on one H100."]}